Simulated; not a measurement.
{"material": "amorphous SiO₂/largely crystalline HfO₂ with an oxide layer of 50% In and 50% Mo", "family": "dipole layers between amorphous silica and largely crystalline hafnia", "design": {"dopant": "Mo", "codopant": "In", "share": 50}, "added_cations_1e14_per_cm2": {"In": 3.63, "Mo": 3.63}, "method": "Learned potentials made this structure. NEP89 quenched the two films, and PET-MAD relaxed them, and then, with every mass set to 25 u, melted the middle of the stack at 5000 K, held it at 3200 K for 4.5 ps, cooled it to 1400 K in 9 ps and then to 100 K, and relaxed it. r²SCAN at 500 eV (PAW, Γ point, dipole correction) then relaxed it for up to 12 steps, towards 0.12 eV/Å. Atoms tagged 0 stayed where the potentials put them, and those tagged 2 moved as one body. The undoped stacks' and crystalline oxides' values were calculated beforehand in the DFT code, with the same PAW files. A threshold shift is the vacuum step of a blank, which is the same stack with a layer of HfO₂, less this stack's.", "check_against_measurements": "This method missed its check: for six elements, differences between mean shifts were 0.32 V off, where 0.25 was allowed and predicting no change gives 0.44. That supports a large change's direction, and not its size. The other quantities are unchecked. No measured shift was compared for In. No measured shift was compared for Mo.", "limits": "There is no silicon channel, gate metal or fixed charge, and the layer was put at the interface by hand. The potentials have no explicit long-range electrostatics. PET-MAD's energies favour large dipoles more than r²SCAN's do, so it probably exaggerates differences between layers. The slab's free faces can set its gap. The melt's height is fixed by an assumed volume for each oxide, which the added thickness mostly repeats.", "note": "This is one small glass. Its step scatters from glass to glass by 0.6 to 1.2 V, depending on the layer, so only the mean of many is a prediction. A state's shares are as the DFT code divides it among the atoms, and another division would give other shares.", "zero_of_the_shifts": "The blank only adds HfO₂ to HfO₂, which should shift nothing, yet its vacuum step lies 0.26 ± 0.05 V from that of the stack with no layer, for an unknown cause. So the zero of these shifts is unsure by about that much, and those from the blank were mostly more negative than the measured ones. This layer's mean shift is negative from the blank and positive from the stack with no layer, so the calculation doesn't show which way it moves a threshold.", "threshold_shift_of_all_cells_V": {"mean": -0.236, "standard_error": 0.079, "cells": 126, "mean_from_the_stack_with_no_layer": 0.022}, "r2SCAN": {"vacuum_step_hafnia_less_silica_eV": -1.24, "slab_gap_eV": 2.397, "highest_filled_state_shares": {"O": 0.95, "Si": 0.0, "Hf": 0.05, "In": 0.0, "Mo": 0.0}, "lowest_empty_state_shares": {"O": 0.38, "Si": 0.0, "Hf": 0.04, "In": 0.0, "Mo": 0.58}, "threshold_shift_V": 0.356, "largest_force_left_eV_per_angstrom": 0.105, "dopants": {"In": {"effective_coordination_number": 4.25, "oxygen_bond_angstrom": 2.085, "share_of_its_oxygens_on_Si": 0.27, "share_of_its_oxygens_on_Hf": 0.4}, "Mo": {"effective_coordination_number": 4.18, "oxygen_bond_angstrom": 1.806, "share_of_its_oxygens_on_Si": 0.06, "share_of_its_oxygens_on_Hf": 0.56}}, "Si_O_Si_bridges": 46, "oxygens_on_one_Si": 4, "O_O_bonds": 0}, "structure_from_the_learned_potentials": {"cell_angstrom": [10.5, 10.5, 30.0], "elements": "O Si O O O O Si O O O Si O O Si O O Si Si Si O O Si O O O Si Si O Si O O O Si O O Si Si O O Si O Si O Si O O O O Si Si O O Si O O Si O O Si O O O O O O O Si O O O Si O O O Hf O O O O O Hf O O Hf O O Hf O O O Hf O O O Hf O O O Hf O Hf O O O O O O O O O O O Hf O O Hf Hf Hf O O Hf O O Hf Hf Hf Hf Hf Hf Hf O O O Hf Hf Hf O O O O O O Hf O In O In O O Mo O O O Mo O In In O Mo O O O Mo O O O O O O O", "tags": "01001000101100110111010010110011010010011000100000010010000101110110111111221222111211221221211221211122211212222211212222212122211111112111121211111111111111111111111111", "positions_angstrom": [[7.891, 5.193, 6.448], [9.37, 1.484, 10.618], [6.822, 0.282, 8.178], [1.609, 0.13, 8.129], [1.971, 1.548, 10.363], [0.536, 1.276, 6.007], [8.693, 3.921, 7.113], [8.406, 7.182, 8.15], [3.376, 9.171, 11.992], [0.491, 7.145, 8.042], [8.39, 5.015, 10.062], [7.889, 1.773, 9.98], [2.058, 3.404, 5.499], [9.74, 7.282, 9.088], [9.572, 6.144, 10.214], [7.019, 8.908, 10.08], [4.563, 2.6, 8.387], [2.27, 8.07, 11.506], [1.995, 5.153, 11.628], [6.94, 5.696, 9.776], [5.439, 8.671, 7.882], [9.819, 9.063, 11.398], [3.94, 5.146, 5.36], [1.858, 6.798, 5.769], [2.172, 5.32, 9.967], [4.308, 0.776, 6.058], [5.782, 6.037, 10.826], [0.781, 8.612, 11.963], [6.03, 9.64, 9.032], [7.02, 7.79, 5.976], [5.986, 9.828, 12.343], [4.021, 1.26, 11.977], [7.302, 1.797, 8.444], [9.848, 8.694, 9.826], [4.41, 7.724, 5.614], [0.564, 7.515, 6.446], [6.976, 8.591, 11.667], [9.622, 7.086, 5.818], [4.414, 2.258, 5.31], [3.158, 2.369, 11.099], [9.421, 0.11, 11.487], [1.221, 1.483, 8.931], [6.127, 2.892, 8.485], [3.434, 6.524, 6.096], [5.432, 4.735, 11.761], [3.928, 3.719, 7.432], [5.436, 10.142, 5.701], [4.317, 1.161, 7.65], [8.194, 6.815, 6.569], [3.628, 3.622, 5.844], [8.135, 2.38, 7.16], [2.638, 6.607, 12.145], [0.884, 2.815, 6.428], [3.536, 6.479, 7.706], [10.16, 1.33, 9.212], [1.424, 10.497, 6.507], [8.848, 4.271, 8.673], [2.868, 0.084, 5.77], [5.616, 8.594, 6.265], [10.112, 2.51, 11.553], [0.703, 9.109, 6.188], [6.193, 7.204, 11.899], [2.728, 3.683, 11.939], [4.844, 10.216, 9.999], [10.112, 3.799, 6.339], [4.081, 2.831, 9.879], [3.083, 6.516, 9.281], [1.507, 2.741, 7.944], [4.528, 6.487, 9.995], [8.504, 8.41, 12.172], [4.495, 10.249, 11.581], [2.402, 7.897, 9.878], [8.455, 9.297, 19.245], [6.603, 0.892, 21.047], [10.145, 0.646, 23.161], [8.397, 10.03, 22.874], [8.24, 6.398, 19.039], [6.645, 9.708, 24.686], [8.396, 7.307, 22.682], [8.392, 2.057, 22.674], [10.243, 5.032, 19.171], [8.149, 4.327, 11.5], [5.253, 3.85, 14.336], [4.894, 8.561, 24.263], [10.142, 6.166, 20.944], [8.439, 3.869, 19.239], [1.393, 8.563, 24.267], [1.393, 4.784, 22.876], [9.971, 0.619, 17.438], [4.894, 10.031, 22.871], [8.394, 3.308, 24.26], [7.968, 9.828, 14.697], [8.395, 4.782, 22.874], [3.155, 6.144, 21.058], [8.452, 7.683, 20.58], [3.145, 2.015, 24.63], [3.149, 7.267, 24.639], [9.819, 5.118, 17.206], [6.644, 5.896, 23.165], [1.502, 1.013, 19.197], [10.281, 10.235, 19.202], [4.867, 9.104, 19.108], [4.892, 4.783, 22.875], [6.641, 7.268, 24.634], [6.643, 2.016, 24.628], [3.099, 8.672, 20.798], [1.41, 3.795, 19.074], [4.89, 7.308, 22.679], [5.221, 1.181, 18.824], [4.892, 2.057, 22.674], [10.14, 2.014, 24.633], [1.394, 10.032, 22.874], [3.144, 0.646, 23.159], [1.391, 7.31, 22.684], [3.332, 0.896, 20.942], [8.294, 5.068, 16.039], [8.396, 8.56, 24.265], [3.154, 4.966, 19.457], [3.143, 9.709, 24.687], [1.39, 2.059, 22.677], [4.893, 3.308, 24.26], [10.146, 9.707, 24.69], [10.141, 7.265, 24.642], [1.367, 7.594, 20.552], [10.144, 5.898, 23.168], [1.429, 2.383, 20.573], [1.392, 3.31, 24.262], [6.646, 0.645, 23.159], [3.143, 5.898, 23.167], [6.608, 10.118, 19.352], [10.218, 8.716, 20.824], [3.198, 3.448, 20.83], [4.922, 3.748, 19.002], [6.669, 5.065, 19.354], [4.876, 7.605, 20.574], [4.929, 2.277, 20.567], [6.643, 4.456, 24.688], [6.628, 8.663, 20.816], [7.672, 4.979, 13.95], [9.994, 0.961, 20.932], [6.592, 6.141, 21.06], [10.143, 4.455, 24.69], [3.074, 10.109, 19.284], [3.142, 4.456, 24.69], [6.426, 0.665, 14.24], [6.957, 2.26, 12.969], [9.67, 3.871, 12.932], [7.601, 6.972, 15.753], [10.08, 3.396, 20.794], [3.163, 0.987, 15.805], [6.864, 9.459, 17.254], [1.513, 6.249, 19.039], [1.388, 9.006, 18.97], [8.005, 8.696, 16.138], [3.762, 2.542, 16.459], [9.151, 1.77, 16.144], [5.684, 2.644, 17.275], [0.617, 5.148, 12.421], [6.423, 3.977, 13.125], [7.03, 1.729, 15.97], [9.571, 8.592, 16.756], [3.087, 10.357, 17.165], [8.417, 2.45, 20.54], [6.746, 3.406, 20.822], [6.849, 4.431, 17.195], [8.134, 1.413, 19.156], [4.432, 0.381, 14.653], [4.866, 6.232, 19.072], [9.319, 3.444, 15.005], [1.633, 1.215, 15.077]]}, "structure_after_r2SCAN": {"cell_angstrom": [10.5, 10.5, 30.0], "elements": "O Si O O O O Si O O O Si O O Si O O Si Si Si O O Si O O O Si Si O Si O O O Si O O Si Si O O Si O Si O Si O O O O Si Si O O Si O O Si O O Si O O O O O O O Si O O O Si O O O Hf O O O O O Hf O O Hf O O Hf O O O Hf O O O Hf O O O Hf O Hf O O O O O O O O O O O Hf O O Hf Hf Hf O O Hf O O Hf Hf Hf Hf Hf Hf Hf O O O Hf Hf Hf O O O O O O Hf O In O In O O Mo O O O Mo O In In O Mo O O O Mo O O O O O O O", "tags": "01001000101100110111010010110011010010011000100000010010000101110110111111221222111211221221211221211122211212222211212222212122211111112111121211111111111111111111111111", "positions_angstrom": [[7.891, 5.193, 6.448], [9.374, 1.477, 10.6], [6.822, 0.282, 8.178], [1.609, 0.13, 8.129], [1.976, 1.548, 10.359], [0.536, 1.276, 6.007], [8.693, 3.921, 7.113], [8.406, 7.182, 8.15], [3.426, 9.173, 12.011], [0.491, 7.145, 8.042], [8.388, 5.027, 10.036], [7.89, 1.769, 9.977], [2.058, 3.404, 5.499], [9.74, 7.282, 9.088], [9.567, 6.15, 10.213], [7.04, 8.888, 10.049], [4.563, 2.6, 8.387], [2.313, 8.086, 11.507], [2.034, 5.177, 11.599], [6.94, 5.708, 9.767], [5.439, 8.671, 7.882], [9.847, 9.067, 11.395], [3.94, 5.146, 5.36], [1.858, 6.798, 5.769], [2.187, 5.337, 9.945], [4.308, 0.776, 6.058], [5.792, 6.028, 10.834], [0.816, 8.627, 11.956], [6.03, 9.64, 9.032], [7.02, 7.79, 5.976], [6.059, 9.823, 12.325], [4.04, 1.273, 11.962], [7.302, 1.797, 8.444], [9.859, 8.693, 9.826], [4.41, 7.724, 5.614], [0.564, 7.515, 6.446], [7.006, 8.578, 11.632], [9.622, 7.086, 5.818], [4.414, 2.258, 5.31], [3.162, 2.37, 11.092], [9.426, 0.107, 11.478], [1.221, 1.483, 8.931], [6.127, 2.892, 8.485], [3.434, 6.524, 6.096], [5.473, 4.724, 11.778], [3.928, 3.719, 7.432], [5.436, 10.142, 5.701], [4.317, 1.161, 7.65], [8.194, 6.815, 6.569], [3.628, 3.622, 5.844], [8.135, 2.38, 7.16], [2.688, 6.622, 12.135], [0.884, 2.815, 6.428], [3.536, 6.479, 7.706], [10.158, 1.319, 9.195], [1.424, 10.497, 6.507], [8.848, 4.271, 8.673], [2.868, 0.084, 5.77], [5.616, 8.594, 6.265], [10.147, 2.49, 11.524], [0.703, 9.109, 6.188], [6.212, 7.204, 11.89], [2.74, 3.699, 11.922], [4.869, 10.215, 10.021], [10.112, 3.799, 6.339], [4.081, 2.838, 9.876], [3.102, 6.532, 9.276], [1.507, 2.741, 7.944], [4.538, 6.478, 10.004], [8.527, 8.407, 12.167], [4.538, 10.262, 11.608], [2.439, 7.92, 9.879], [8.782, 9.471, 19.047], [6.947, 1.057, 20.794], [10.483, 0.81, 22.914], [8.736, 10.194, 22.627], [8.536, 6.57, 18.773], [6.984, 9.872, 24.438], [8.734, 7.47, 22.434], [8.731, 2.22, 22.427], [10.599, 5.15, 18.951], [8.171, 4.299, 11.447], [5.456, 3.831, 14.392], [5.232, 8.724, 24.016], [10.464, 6.318, 20.69], [8.78, 4.019, 19.009], [1.732, 8.726, 24.019], [1.732, 4.947, 22.629], [10.311, 0.736, 17.216], [5.232, 10.195, 22.624], [8.732, 3.471, 24.013], [8.556, 10.179, 14.672], [8.733, 4.945, 22.627], [3.488, 6.304, 20.812], [8.777, 7.833, 20.333], [3.484, 2.179, 24.383], [3.487, 7.43, 24.392], [10.188, 5.252, 16.998], [6.983, 6.059, 22.918], [1.838, 1.136, 18.979], [10.632, 10.355, 18.954], [5.213, 9.226, 18.854], [5.23, 4.947, 22.628], [6.979, 7.431, 24.386], [6.982, 2.179, 24.381], [3.448, 8.832, 20.577], [1.757, 3.922, 18.834], [5.229, 7.471, 22.432], [5.509, 1.308, 18.585], [5.23, 2.22, 22.427], [10.479, 2.178, 24.386], [1.732, 10.196, 22.626], [3.482, 0.81, 22.912], [1.729, 7.473, 22.437], [3.668, 1.062, 20.712], [8.651, 5.146, 15.873], [8.734, 8.723, 24.018], [3.487, 5.12, 19.214], [3.481, 9.872, 24.439], [1.729, 2.223, 22.429], [5.231, 3.471, 24.013], [10.484, 9.87, 24.442], [10.48, 7.428, 24.395], [1.712, 7.743, 20.308], [10.482, 6.061, 22.921], [1.778, 2.529, 20.33], [1.731, 3.474, 24.015], [6.984, 0.808, 22.911], [3.481, 6.062, 22.92], [6.941, 10.267, 19.124], [10.559, 8.861, 20.583], [3.541, 3.616, 20.594], [5.233, 3.885, 18.743], [7.014, 5.204, 19.121], [5.216, 7.752, 20.326], [5.265, 2.429, 20.323], [6.982, 4.62, 24.441], [6.956, 8.833, 20.587], [7.806, 4.978, 13.86], [10.284, 1.132, 20.668], [6.941, 6.309, 20.814], [10.482, 4.619, 24.443], [3.431, 10.245, 19.067], [3.48, 4.62, 24.443], [6.687, 0.626, 14.167], [7.069, 2.256, 12.892], [9.728, 3.911, 12.839], [8.168, 7.113, 15.418], [10.423, 3.536, 20.552], [3.382, 0.99, 15.6], [7.265, 9.416, 17.014], [1.849, 6.384, 18.804], [1.748, 9.131, 18.742], [8.525, 8.791, 15.963], [3.91, 2.566, 16.265], [9.324, 1.656, 15.837], [5.863, 2.828, 17.0], [0.642, 5.216, 12.355], [6.536, 3.964, 13.093], [7.208, 1.756, 15.853], [10.004, 8.665, 16.758], [3.357, 10.361, 16.95], [8.761, 2.582, 20.294], [7.076, 3.556, 20.568], [7.154, 4.568, 16.977], [8.446, 1.574, 18.895], [4.681, 0.378, 14.481], [5.199, 6.366, 18.842], [9.533, 3.459, 14.898], [1.855, 1.114, 14.846]]}, "run_times": ["melt and quench of 2 cells with the learned potential PET-MAD, 64 runs (170 atoms): 1,964 to 9,350 s each on 4 vCPUs (AMD EPYC, Intel Xeon).", "r²SCAN relaxation, 128 runs (170 atoms): 116 to 1,309 s each on 16 vCPUs (AMD EPYC, Intel Xeon).", "HSE06 single point, 4 runs (170 atoms): 805 to 995 s each on 16 vCPUs (Intel Xeon)."]}